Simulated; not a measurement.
{"formula": "Ag3TeSe2", "space_group": "C2/m", "property": "plasma frequency and Fermi velocity", "method": {"name": "r²SCAN+rVV10", "program": "The DFT code and BoltzTraP2 26.3.1", "known_error": "In our tests on 28 metals, its plasma frequencies missed the measured ones by 13% in the median and were mostly too high, most of all in the magnets Fe and FeSn, at 1.7 and 2.6 times the measured."}, "notes": ["BoltzTraP2 interpolated the bands from 1405 irreducible k-points. The sums over the Fermi surface are at 300 K, without spin–orbit coupling. The plasma frequency is Drude's, unscreened. All electrons are taken to have one mean free path λ, which isn't calculated. Correlations that make electrons heavier are left out."], "structure": {"cell": {"a": 23.301, "b": 4.405, "c": 5.71, "beta": 92.88}, "sites": [["Ag", "4i", 0.0621, 0, 0.4486], ["Ag", "4i", 0.2615, 0, 0.6912], ["Ag", "4i", 0.4263, 0, 0.2135], ["Te", "4i", 0.1496, 0, 0.8325], ["Se", "4i", 0.1788, 0, 0.2823], ["Se", "4i", 0.4619, 0, 0.7646]], "relaxed_in": "r²SCAN+rVV10", "starting_structure": "a calculated one from the Alexandria database"}, "values": {"plasma_frequency_eV": 2.46, "rms_fermi_velocity_1e5_m_per_s": 4.22, "resistivity_times_mean_free_path_1e-16_ohm_m2": 37.1, "lowest_plasma_frequency_eV": 1.43, "highest_plasma_frequency_eV": 3.3, "resistivity_times_mean_free_path_along_best_axis_1e-16_ohm_m2": 23.2, "resistivity_times_mean_free_path_along_worst_axis_1e-16_ohm_m2": 86.5}, "ground_state": {"method": "r²SCAN+rVV10", "program": "dft", "energy_above_hull_meV_per_atom": 101, "magnetic_order": "none"}, "notes_on_the_results": {"notes": ["The plasma frequency is 3.30 eV normal to the ab plane, 2.28 along b and 1.43 along a, with a root mean square of 2.46. On their own k-mesh, these sums have 0.32 states per eV and atom at the Fermi level.", "The resistivity times λ is 23.2 × 10⁻¹⁶ Ω m² normal to the ab plane, 38.1 along b and 86.5 along a, with a harmonic mean of 37.1.", "The remaining notes are on the crystal's structure and ground state.", "Another structure of this formula, one from Alexandria in space group P2_1/m, lies 33 meV per atom below the crystal."]}, "run_times": {"this_property": ["r²SCAN+rVV10 single point with band energies, 8 runs (12 atoms, 160 k-points): from 24 s (bands at 82 k-points) to 59 s (bands at 703 k-points) on 16 vCPUs (Intel Xeon), summing to 6.0 min.", "BoltzTraP2, band interpolation and Boltzmann transport, 4 runs (12 atoms, 7 bands): from 3 s (82 irreducible k-points) to 8 s (1,405 irreducible k-points) on 4 vCPUs (Intel Xeon), summing to 17 s.", "Together these used 98 vCPU-minutes."]}}